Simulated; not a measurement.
{"formula": "FeP2", "space_group": "Pnnm", "property": "electronic permittivity and Born charges", "method": {"name": "HSE06 perturbation theory, with the ions held, on the structure from r²SCAN", "program": "dft", "known_error": "In our tests of HSE06 on 19 crystals without moments, the electronic permittivity was typically 2% from the measured one, and at worst 35% too low."}, "notes": ["The indices and the reflectance, at normal incidence, hold well below the gap and above the vibrations, and the polarisability is by Clausius and Mossotti's relation. A single permittivity is a mean over directions, and the single index and the reflectance follow from the mean electronic permittivity. The principal indices are listed lowest first, and the birefringence is their spread.", "Tensors have x along a and y in the plane of a and b, and a Born tensor is that of the atom at its site's listed position, with a row for each direction of the field.", "The structure's stability wasn't tested in HSE06."], "caution": "Some of these results are doubtful; see the notes after them.", "structure": {"cell": {"a": 4.928, "b": 5.633, "c": 2.718}, "sites": [["Fe", "2a", 0, 0, 0], ["P", "4g", 0.1713, 0.3692, 0]], "relaxed_in": "r²SCAN", "starting_structure": "a calculated one from the Materials Project"}, "values": {"electronic_permittivity": 14.8, "refractive_index": 3.84, "principal_refractive_indices": [3.81, 3.83, 3.892], "birefringence": 0.082, "reflectance_below_the_gap": 0.345, "electronic_polarisability_Å3_per_formula_unit": 7.4, "electronic_permittivity_tensor": [[15.1, 0, 0], [0, 14.5, 0], [0, 0, 14.7]], "born_charges_e": [{"site": "Fe", "mean": -5.17, "tensor": [[-4.92, 0.31, 0], [0.72, -3.97, 0], [0, 0, -6.63]]}, {"site": "P", "mean": 2.59, "tensor": [[2.46, 0.1, 0], [-0.05, 1.99, 0], [0, 0, 3.32]]}]}, "ground_state": {"method": "r²SCAN", "program": "dft", "energy_above_hull_meV_per_atom": 0, "magnetic_order": "none"}, "notes_on_the_results": {"notes": ["Where the gap without exact exchange is narrow or closed, as it is here, HSE06's electronic permittivity can be far off.", "The remaining notes are on the crystal's structure and ground state.", "At its size, the gap in r²SCAN is typically 20 to 40% too narrow, by our tests, and can be under half the real one."]}, "run_times": {"this_property": ["HSE06 single point (6 atoms, 108 k-points): 8 s on 16 vCPUs (AMD EPYC).", "HSE06 DFPT permittivity and Born charges with their ground state (6 atoms, 108 k-points): 5.0 min on 16 vCPUs (AMD EPYC).", "HSE06 DFPT permittivity and Born charges with their ground state (6 atoms, 468 k-points, 672-point k-mesh for the field's response in a reduced basis, 45-point k-mesh for the exact exchange in that response): 12 min on 32 vCPUs (AMD EPYC).", "Together these used 7.7 vCPU-hours."]}}